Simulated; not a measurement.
{"material": "amorphous SiO₂/largely crystalline HfO₂ with an oxide layer of 75% Ti and 25% Pr", "family": "dipole layers between amorphous silica and largely crystalline hafnia", "design": {"dopant": "Ti", "codopant": "Pr", "share": 25}, "added_cations_1e14_per_cm2": {"Pr": 1.81, "Ti": 5.44}, "method": "Learned potentials made this structure. NEP89 quenched the two films, and PET-MAD relaxed them, and then, with every mass set to 25 u, melted the middle of the stack at 5000 K, held it at 3200 K for 4.5 ps, cooled it to 1400 K in 9 ps and then to 100 K, and relaxed it. r²SCAN in our DFT code at 500 eV (PAW, Γ point, dipole correction) then relaxed it for up to 12 steps, towards 0.12 eV/Å. Atoms tagged 0 stayed where the potentials put them, and those tagged 2 moved as one body. The undoped stacks' and crystalline oxides' values were calculated beforehand in our DFT code, with the same PAW files. A threshold shift is the vacuum step of a blank, which is the same stack with a layer of HfO₂, less this stack's. The learned potential is poor for open 4f shells, so it melted La in place of Pr, and only the DFT relaxation tells the two apart. There Pr is trivalent, with its 4f electrons held in the core, so their levels are left out of the gap.", "check_against_measurements": "This method missed its check: for six elements, differences between mean shifts were 0.32 V off, where 0.25 was allowed and predicting no change gives 0.44. That supports a large change's direction, and not its size. The other quantities are unchecked. No measured shift was compared for Pr. Measured with Ti alone, in other stacks: about +0.25 V for 1 nm of its oxide (Maeng et al., Applied Physics Letters 96, 082905, 2010).", "limits": "There is no silicon channel, gate metal or fixed charge, and the layer was put at the interface by hand. The potentials have no explicit long-range electrostatics. PET-MAD's energies favour large dipoles more than r²SCAN's do, so it probably exaggerates differences between layers. The slab's free faces can set its gap. The melt's height is fixed by an assumed volume for each oxide, which the added thickness mostly repeats.", "note": "This is one small glass. Its step scatters from glass to glass by 0.6 to 1.2 V, depending on the layer, so only the mean of many is a prediction. A state's shares are as our DFT code divides it among the atoms, and another division would give other shares.", "caution": "Some of these results are doubtful; see the notes after them.", "zero_of_the_shifts": "The blank only adds HfO₂ to HfO₂, which should shift nothing, yet its vacuum step lies 0.26 ± 0.05 V from that of the stack with no layer, for an unknown cause. So the zero of these shifts is unsure by about that much, and those from the blank were mostly more negative than the measured ones. This layer's mean shift is negative from the blank and positive from the stack with no layer, so the calculation doesn't show which way it moves a threshold.", "threshold_shift_of_all_cells_V": {"mean": -0.144, "standard_error": 0.068, "cells": 127, "mean_from_the_stack_with_no_layer": 0.122}, "r2SCAN": {"vacuum_step_hafnia_less_silica_eV": -0.426, "slab_gap_eV": 2.9, "highest_filled_state_shares": {"O": 0.95, "Si": 0.0, "Hf": 0.05, "Ti": 0.0, "Pr": 0.0}, "lowest_empty_state_shares": {"O": 0.19, "Si": 0.0, "Hf": 0.03, "Ti": 0.77, "Pr": 0.01}, "threshold_shift_V": -1.502, "largest_force_left_eV_per_angstrom": 0.117, "dopants": {"Pr": {"effective_coordination_number": 6.24, "oxygen_bond_angstrom": 2.441, "share_of_its_oxygens_on_Si": 0.5, "share_of_its_oxygens_on_Hf": 0.29}, "Ti": {"effective_coordination_number": 4.5, "oxygen_bond_angstrom": 1.886, "share_of_its_oxygens_on_Si": 0.16, "share_of_its_oxygens_on_Hf": 0.68}}, "Si_O_Si_bridges": 44, "oxygens_on_one_Si": 8, "O_O_bonds": 0}, "structure_from_the_learned_potentials": {"cell_angstrom": [10.5, 10.5, 29.0], "elements": "O O O O Si O O Si Si Si O O Si O O O O Si Si O O O O O Si Si O Si O O O O O Si Si Si O Si Si Si Si O O O O O O Si O O O O O O O O O O Si Si Si O O Si O O Si O O O Si O O O O O Hf O O Hf O O O O Hf O O O O O O O Hf O Hf O Hf O O Hf O O Hf Hf Hf Hf O Hf Hf O O Hf O O Hf O O O O O O Hf Hf O Hf O O O O O Hf Hf Hf O O Hf O Hf O O Hf O O O O O O Ti O O Ti Ti Ti Ti Ti O O O O O Pr O O O O Pr O", "tags": "10110100000110001001000101100101011111111000110110010101111011101001000121111222212212211111221112221112111221121212212121112112121222221221122211111111111111111111111", "positions_angstrom": [[4.922, 7.695, 10.662], [8.428, 9.501, 7.371], [1.28, 2.719, 9.517], [0.782, 6.449, 12.88], [6.46, 1.243, 5.894], [6.933, 7.185, 12.299], [7.334, 5.438, 5.611], [0.918, 10.482, 6.408], [5.293, 10.36, 8.139], [8.407, 6.592, 6.07], [3.147, 2.494, 5.977], [9.089, 4.962, 12.681], [6.474, 8.11, 11.076], [2.041, 4.934, 5.947], [6.105, 4.55, 7.861], [6.341, 0.931, 7.487], [5.078, 0.003, 9.705], [0.314, 2.493, 8.221], [7.405, 8.448, 8.066], [1.642, 10.198, 10.083], [0.814, 1.424, 7.131], [8.409, 8.034, 5.239], [5.873, 8.886, 7.678], [4.643, 5.285, 9.947], [0.693, 5.272, 6.815], [5.054, 10.495, 11.32], [5.339, 1.469, 11.899], [3.574, 0.929, 6.022], [9.287, 2.164, 8.614], [5.5, 2.959, 9.836], [3.861, 0.274, 7.498], [0.947, 7.876, 19.028], [2.281, 0.068, 5.51], [0.469, 9.502, 9.194], [4.254, 5.097, 13.742], [0.066, 5.294, 12.086], [7.525, 2.068, 17.507], [0.993, 6.586, 9.605], [9.043, 1.284, 9.966], [8.149, 3.811, 13.306], [2.069, 0.05, 11.607], [7.872, 6.982, 7.562], [10.147, 10.115, 5.46], [5.003, 0.852, 5.224], [7.61, 4.095, 14.887], [0.242, 8.006, 9.702], [0.218, 3.897, 7.48], [6.376, 2.426, 11.105], [2.052, 1.672, 11.813], [9.927, 5.966, 6.044], [1.153, 6.205, 8.043], [3.849, 5.862, 12.339], [7.592, 0.254, 5.234], [4.323, 3.485, 13.735], [3.555, 4.084, 7.988], [7.538, 1.462, 10.468], [2.464, 6.775, 10.322], [7.003, 3.489, 12.161], [0.935, 2.611, 11.096], [6.264, 4.364, 6.229], [3.969, 6.411, 10.801], [9.606, 10.309, 9.594], [0.071, 5.56, 10.453], [4.898, 4.13, 8.901], [9.995, 1.865, 11.159], [6.743, 2.852, 5.779], [3.355, 4.049, 6.362], [0.918, 3.862, 12.11], [0.94, 9.397, 7.612], [4.732, 4.597, 5.674], [8.635, 9.6, 5.761], [7.365, 8.297, 9.712], [4.56, 9.53, 21.96], [2.233, 8.688, 15.577], [5.749, 7.092, 16.238], [10.047, 2.839, 16.345], [1.287, 7.621, 17.087], [7.329, 0.784, 23.72], [2.031, 9.528, 21.754], [0.789, 2.53, 23.343], [7.329, 7.786, 23.732], [6.28, 9.572, 11.774], [7.329, 4.279, 23.726], [4.886, 4.284, 23.769], [2.018, 9.548, 19.682], [4.885, 7.778, 23.771], [4.564, 2.532, 21.955], [8.504, 0.723, 20.164], [9.163, 0.39, 15.37], [5.629, 2.948, 19.165], [2.884, 9.084, 17.916], [6.048, 8.048, 19.296], [6.034, 2.531, 23.349], [9.807, 9.53, 21.963], [2.166, 6.03, 19.688], [0.87, 5.534, 16.59], [7.561, 2.444, 19.561], [4.887, 0.783, 23.771], [7.28, 6.039, 21.771], [6.032, 9.53, 23.352], [3.292, 7.755, 20.128], [3.0, 6.364, 17.716], [6.238, 5.219, 16.465], [0.784, 6.031, 23.345], [3.715, 2.527, 19.208], [7.494, 9.515, 19.627], [0.395, 5.308, 19.264], [3.446, 7.78, 22.24], [6.028, 6.031, 23.352], [3.28, 0.75, 20.069], [1.941, 3.006, 18.124], [8.693, 7.782, 22.254], [7.664, 9.72, 17.533], [7.279, 9.532, 21.767], [9.904, 4.526, 17.814], [4.563, 6.032, 21.952], [10.141, 4.284, 23.773], [9.699, 2.759, 18.797], [2.082, 7.784, 23.718], [3.281, 4.366, 20.074], [9.809, 6.034, 21.959], [7.248, 6.143, 19.561], [4.683, 7.724, 17.888], [0.685, 0.376, 19.059], [3.449, 4.282, 22.237], [6.058, 1.72, 15.441], [1.409, 0.656, 16.525], [2.036, 2.533, 21.754], [8.466, 7.709, 20.057], [2.082, 4.278, 23.711], [5.924, 0.654, 17.354], [3.451, 0.781, 22.237], [8.697, 4.283, 22.252], [10.142, 0.782, 23.772], [9.812, 2.534, 21.959], [0.787, 9.528, 23.344], [8.114, 4.364, 20.078], [8.699, 0.782, 22.249], [2.082, 0.778, 23.708], [6.076, 0.416, 19.292], [8.227, 2.179, 15.615], [2.033, 6.037, 21.758], [10.14, 7.779, 23.776], [7.284, 2.536, 21.765], [5.694, 5.629, 14.271], [4.924, 9.527, 16.726], [2.293, 3.168, 15.405], [4.297, 2.389, 15.245], [8.079, 5.418, 17.609], [7.571, 8.513, 14.82], [6.195, 7.519, 14.06], [2.573, 4.679, 16.252], [3.065, 10.268, 16.308], [0.587, 1.788, 17.955], [8.64, 9.243, 16.024], [4.032, 1.46, 17.264], [10.006, 8.164, 16.439], [1.205, 9.968, 12.821], [9.004, 2.47, 13.678], [3.389, 0.812, 14.764], [0.826, 1.512, 14.411], [3.08, 5.682, 14.753], [4.51, 4.077, 16.42], [4.69, 8.264, 13.818], [5.64, 5.767, 18.37], [2.4, 7.926, 13.405], [3.585, 9.994, 11.809]]}, "structure_after_r2SCAN": {"cell_angstrom": [10.5, 10.5, 29.0], "elements": "O O O O Si O O Si Si Si O O Si O O O O Si Si O O O O O Si Si O Si O O O O O Si Si Si O Si Si Si Si O O O O O O Si O O O O O O O O O O Si Si Si O O Si O O Si O O O Si O O O O O Hf O O Hf O O O O Hf O O O O O O O Hf O Hf O Hf O O Hf O O Hf Hf Hf Hf O Hf Hf O O Hf O O Hf O O O O O O Hf Hf O Hf O O O O O Hf Hf Hf O O Hf O Hf O O Hf O O O O O O Ti O O Ti Ti Ti Ti Ti O O O O O Pr O O O O Pr O", "tags": "10110100000110001001000101100101011111111000110110010101111011101001000121111222212212211111221112221112111221121212212121112112121222221221122211111111111111111111111", "positions_angstrom": [[4.898, 7.741, 10.585], [8.428, 9.501, 7.371], [1.294, 2.717, 9.502], [0.729, 6.448, 12.83], [6.46, 1.243, 5.894], [6.87, 7.052, 12.201], [7.334, 5.438, 5.611], [0.918, 10.482, 6.408], [5.293, 10.36, 8.139], [8.407, 6.592, 6.07], [3.147, 2.494, 5.977], [9.069, 4.929, 12.618], [6.464, 8.065, 11.043], [2.041, 4.934, 5.947], [6.105, 4.55, 7.861], [6.341, 0.931, 7.487], [5.1, 0.003, 9.702], [0.314, 2.493, 8.221], [7.405, 8.448, 8.066], [1.658, 10.217, 10.027], [0.814, 1.424, 7.131], [8.409, 8.034, 5.239], [5.873, 8.886, 7.678], [4.685, 5.333, 9.887], [0.693, 5.272, 6.815], [5.077, 10.447, 11.316], [5.369, 1.417, 11.898], [3.574, 0.929, 6.022], [9.287, 2.164, 8.614], [5.434, 2.933, 9.832], [3.861, 0.274, 7.498], [0.912, 7.625, 18.831], [2.281, 0.068, 5.51], [0.463, 9.506, 9.186], [4.186, 5.005, 13.584], [0.046, 5.278, 12.044], [7.561, 1.8, 17.31], [0.973, 6.597, 9.594], [9.041, 1.276, 9.956], [8.124, 3.77, 13.211], [2.083, 0.037, 11.556], [7.872, 6.982, 7.562], [10.147, 10.115, 5.46], [5.003, 0.852, 5.224], [7.568, 3.997, 14.784], [0.222, 8.013, 9.697], [0.218, 3.897, 7.48], [6.353, 2.397, 11.068], [2.05, 1.653, 11.8], [9.927, 5.966, 6.044], [1.153, 6.205, 8.043], [3.812, 5.858, 12.226], [7.592, 0.254, 5.234], [4.222, 3.396, 13.515], [3.555, 4.084, 7.988], [7.529, 1.453, 10.43], [2.454, 6.814, 10.274], [6.966, 3.506, 12.068], [0.945, 2.602, 11.078], [6.264, 4.364, 6.229], [3.968, 6.444, 10.716], [9.598, 10.302, 9.58], [0.06, 5.548, 10.412], [4.898, 4.13, 8.901], [10.015, 1.844, 11.133], [6.743, 2.852, 5.779], [3.355, 4.049, 6.362], [0.918, 3.86, 12.075], [0.94, 9.397, 7.612], [4.732, 4.597, 5.674], [8.635, 9.6, 5.761], [7.379, 8.291, 9.7], [4.548, 9.299, 21.707], [2.179, 8.525, 15.379], [5.719, 6.963, 16.094], [9.971, 2.678, 16.148], [1.226, 7.451, 16.864], [7.316, 0.552, 23.467], [2.019, 9.297, 21.501], [0.776, 2.299, 23.089], [7.316, 7.555, 23.479], [6.299, 9.52, 11.764], [7.316, 4.048, 23.473], [4.873, 4.053, 23.516], [1.933, 9.336, 19.453], [4.873, 7.547, 23.518], [4.552, 2.301, 21.702], [8.524, 0.501, 19.916], [9.11, 0.268, 15.124], [5.556, 2.543, 18.697], [2.773, 8.889, 17.687], [6.053, 7.847, 19.078], [6.021, 2.3, 23.096], [9.795, 9.298, 21.71], [2.129, 5.811, 19.441], [0.78, 5.371, 16.369], [7.563, 2.198, 19.337], [4.874, 0.552, 23.518], [7.268, 5.808, 21.518], [6.02, 9.299, 23.099], [3.315, 7.533, 19.841], [2.933, 6.158, 17.475], [6.161, 5.067, 16.302], [0.771, 5.8, 23.092], [3.594, 2.31, 18.976], [7.514, 9.296, 19.369], [0.376, 5.046, 19.036], [3.433, 7.549, 21.987], [6.016, 5.8, 23.099], [3.231, 0.514, 19.808], [1.83, 2.768, 17.949], [8.68, 7.551, 22.0], [7.596, 9.587, 17.303], [7.266, 9.301, 21.514], [9.842, 4.329, 17.587], [4.55, 5.801, 21.699], [10.129, 4.053, 23.52], [9.63, 2.566, 18.602], [2.07, 7.552, 23.465], [3.281, 4.15, 19.826], [9.796, 5.803, 21.706], [7.204, 5.949, 19.339], [4.61, 7.578, 17.754], [0.58, 0.126, 18.84], [3.436, 4.051, 21.984], [5.963, 1.64, 15.294], [1.318, 0.471, 16.322], [2.023, 2.302, 21.501], [8.462, 7.48, 19.816], [2.07, 4.046, 23.458], [5.814, 0.619, 17.28], [3.438, 0.55, 21.984], [8.684, 4.052, 21.999], [10.13, 0.551, 23.518], [9.799, 2.303, 21.706], [0.775, 9.297, 23.091], [8.033, 4.134, 19.835], [8.687, 0.551, 21.996], [2.07, 0.547, 23.455], [6.085, 0.18, 19.173], [8.128, 2.005, 15.409], [2.02, 5.806, 21.505], [10.127, 7.548, 23.523], [7.272, 2.305, 21.512], [5.622, 5.493, 14.143], [4.845, 9.43, 16.636], [2.224, 3.028, 15.207], [4.191, 2.265, 15.017], [8.024, 5.254, 17.415], [7.553, 8.39, 14.626], [6.145, 7.39, 13.982], [2.508, 4.564, 16.037], [3.035, 10.135, 16.12], [0.489, 1.559, 17.758], [8.597, 9.134, 15.833], [3.871, 1.294, 17.03], [9.947, 8.057, 16.303], [1.189, 9.906, 12.717], [8.949, 2.4, 13.513], [3.319, 0.669, 14.555], [0.724, 1.392, 14.276], [2.999, 5.591, 14.57], [4.411, 3.942, 16.203], [4.689, 8.206, 13.719], [5.557, 5.57, 18.189], [2.405, 7.888, 13.243], [3.589, 9.961, 11.766]]}, "notes_on_the_results": {"known_limit": "Where our DFT code holds a lanthanide's 4f shell in the core, it uses pslibrary's PAW files with an added f projector. That projector was set by agreement with VASP, so a repeat in VASP isn't wholly independent. "}, "run_times": ["melt and quench of 2 cells with the learned potential PET-MAD, 64 runs (167 atoms): 2,218 to 6,392 s each on 4 vCPUs (AMD EPYC, Intel Xeon).", "r²SCAN relaxation in our DFT code, 128 runs (167 atoms): 130 to 1,013 s each on 16 vCPUs (AMD EPYC, Intel Xeon).", "HSE06 single point in our DFT code, 4 runs (167 atoms): 500 to 757 s each on 16 vCPUs (AMD EPYC)."]}